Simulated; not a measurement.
{"formula": "Rb3K2TlI6", "space_group": "C2/m", "property": "relaxed structure and formation energy", "method": {"name": "r²SCAN+rVV10", "program": "our DFT code"}, "notes": ["A learned potential took the relaxation's first steps, and DFT finished it. No distortion of lower symmetry was looked for, except any that an order of spins or orbitals brings, so the crystal may be unstable against one.", "The values with spin–orbit coupling rest on a further run, with no atom moved. All the others leave it out. In our tests on six compounds, our DFT code and VASP differed by 0.01 eV per atom on average in the coupling's effect on the formation energy.", "The hull is built from a list of measured and predicted phases of these elements, in the same method. Most of those were relaxed by a learned potential and then loosely by DFT, which in a few left the potential's cell as it was.", "Without spin–orbit coupling, which lowers free atoms of Tl, Pb, Bi and Po, the cohesive energy is too high.", "A label such as Rb1 counts that element's sites, in the structure's order.", "The formation energy is relative to bcc Rb, bcc K, hcp Tl and solid I₂.", "Our list of phases has no other structure of this formula, so none was compared.", "Without spin–orbit coupling, the gap in r²SCAN+rVV10 of a halide of Tl or Pb is typically about 10% too narrow.", "With spin–orbit coupling a gap in r²SCAN+rVV10 is usually too narrow, so it needn't be nearer the real one than the gap without."], "structure": {"cell": {"a": 22.024, "b": 5.047, "c": 10.118, "beta": 103.27}, "sites": [["Rb", "2a", 0, 0, 0], ["Rb", "4i", 0.3341, 0, 0.6653], ["K", "4i", 0.3333, 0, 0.1659], ["Tl", "2c", 0, 0, 0.5], ["I", "4i", 0.1642, 0, 0.5913], ["I", "4i", 0.1692, 0, 0.0778], ["I", "4i", 0.4969, 0, 0.2563]], "relaxed_in": "r²SCAN+rVV10", "before_relaxation": {"source": "a calculated one from the Alexandria database", "space_group": "C2/m", "cell": {"a": 22.544, "b": 5.17, "c": 10.354, "beta": 103.26}, "sites": [["Rb", "2a", 0, 0, 0], ["Rb", "4i", 0.3339, 0, 0.6674], ["K", "4i", 0.3334, 0, 0.1683], ["Tl", "2c", 0, 0, 0.5], ["I", "4i", 0.164, 0, 0.5884], ["I", "4i", 0.169, 0, 0.0762], ["I", "4i", 0.4973, 0, 0.2568]]}}, "values": {"formation_energy_eV_per_atom": -1.534, "energy_above_hull_meV_per_atom": 6, "cohesive_energy_eV_per_atom": 2.82, "band_gap_eV": 3.94, "gap_is_direct": true, "least_direct_gap_eV": 3.94, "density_g_per_cm3": 3.95, "volume_Å3_per_atom": 45.61, "magnetic_order": "none", "formation_energy_with_spin_orbit_eV_per_atom": -1.508, "band_gap_with_spin_orbit_eV": 3.51, "least_direct_gap_with_spin_orbit_eV": 3.51, "dimensions_of_bonding": 3, "is_polar": false, "nearest_neighbours_Å": {"K–I": 3.51, "Tl–I": 3.52, "Rb–I": 3.62}, "neighbours": {"Rb1 and Rb2": "6 I at 3.62 to 3.64 Å [RbI₆ octahedron]", "K": "6 I (3 at 3.51 and 3 at 3.52 Å) [KI₆ octahedron]", "Tl": "6 I at 3.52 Å [TlI₆ octahedron]", "I1": "2 K at 3.51 Å, 1 Tl at 3.52 Å and 3 Rb (2 at 3.63 and 1 at 3.64 Å)", "I2": "3 K at 3.52 Å and 3 Rb (1 at 3.63 and 2 at 3.64 Å)", "I3": "1 K at 3.51 Å, 2 Tl at 3.52 Å and 3 Rb (1 at 3.62 and 2 at 3.63 Å)"}, "lowest_mixture_of_other_formulas": [{"formula": "RbI", "space_group": "Fm-3m", "share_of_atoms": 0.5, "formation_energy_eV_per_atom": -1.71, "structure_is_from": "the Materials Project"}, {"formula": "KI", "space_group": "Fm-3m", "share_of_atoms": 0.333, "formation_energy_eV_per_atom": -1.693, "structure_is_from": "the Materials Project"}, {"formula": "TlI", "space_group": "Cmcm", "share_of_atoms": 0.167, "formation_energy_eV_per_atom": -0.724, "structure_is_from": "the Materials Project"}], "energy_above_that_mixture_meV_per_atom": 6}, "notes_on_the_results": {"notes": ["Through its 6 I, Tl shares edges with 2 Tl. That count leaves out Rb and K.", "No moments survive from a start with parallel spins.", "The band gap is direct, at the zone-boundary point k = (1, 0, −0.5). Here k is in the reciprocal axes of the conventional cell."], "on_the_method": {"known_error": "On compounds with a large volume per atom in our tests, it missed measured formation enthalpies by 0.06 eV per atom and volumes by 1.7% on average. Its competing phases and elements may have used any of our builds. Put on one zero, their energies agreed within 0.13 meV per atom in nine of ten, but about one magnetic run in fifty ended in another state."}}, "run_times": {"relaxation_and_ground_state": ["The learned potential PET-MAD, first guess at the structure, which DFT may not use (12 atoms): 10 s on 4 vCPUs (Intel Xeon).", "Our DFT code, r²SCAN+rVV10 single point (12 atoms, 25 k-points, spin-polarised): 8 s on 16 vCPUs (Intel Xeon).", "Our DFT code, r²SCAN+rVV10 single point (12 atoms, 15 k-points): 13 s on 4 vCPUs (Intel Xeon).", "Our DFT code, r²SCAN+rVV10 relaxation, 2 runs (12 atoms): 6 s (80 k-points, 2 steps) and 8 s (25 k-points, 5 steps) on 16 vCPUs.", "Our DFT code, r²SCAN+rVV10 single point with band energies, 2 runs (12 atoms, 25 k-points): 10 s (bands at 37 k-points) and 20 s (bands at 49 k-points) on 16 vCPUs (Intel Xeon).", "Our DFT code, r²SCAN+rVV10+SOC single point with band energies, 2 runs (12 atoms, 15 k-points): 19 s (bands at 10 k-points) and 60 s (with a search for the band edges over many further k-points) on 16 vCPUs (Intel Xeon).", "Together these used 36 vCPU-minutes."]}}